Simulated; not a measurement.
{"material": "amorphous SiO₂/largely crystalline HfO₂ with an oxide layer of 75% Mg and 25% Zr", "family": "dipole layers between amorphous silica and largely crystalline hafnia", "design": {"dopant": "Zr", "codopant": "Mg", "share": 75}, "added_cations_1e14_per_cm2": {"Mg": 5.44, "Zr": 1.81}, "method": "Learned potentials made this structure. NEP89 quenched the two films, and PET-MAD relaxed them, and then, with every mass set to 25 u, melted the middle of the stack at 5000 K, held it at 3200 K for 4.5 ps, cooled it to 1400 K in 9 ps and then to 100 K, and relaxed it. r²SCAN at 500 eV (PAW, Γ point, dipole correction) then relaxed it for up to 12 steps, towards 0.12 eV/Å. Atoms tagged 0 stayed where the potentials put them, and those tagged 2 moved as one body. The undoped stacks' and crystalline oxides' values were calculated beforehand in the DFT code, with the same PAW files. A threshold shift is the vacuum step of a blank, which is the same stack with a layer of HfO₂, less this stack's.", "check_against_measurements": "This method missed its check: for six elements, differences between mean shifts were 0.32 V off, where 0.25 was allowed and predicting no change gives 0.44. That supports a large change's direction, and not its size. The other quantities are unchecked. No measured shift was compared for Zr.", "limits": "There is no silicon channel, gate metal or fixed charge, and the layer was put at the interface by hand. The potentials have no explicit long-range electrostatics. PET-MAD's energies favour large dipoles more than r²SCAN's do, so it probably exaggerates differences between layers. The slab's free faces can set its gap. The melt's height is fixed by an assumed volume for each oxide, which the added thickness mostly repeats.", "note": "This is one small glass. Its step scatters from glass to glass by 0.6 to 1.2 V, depending on the layer, so only the mean of many is a prediction. A state's shares are as the DFT code divides it among the atoms, and another division would give other shares.", "zero_of_the_shifts": "The blank only adds HfO₂ to HfO₂, which should shift nothing, yet its vacuum step lies 0.26 ± 0.05 V from that of the stack with no layer, for an unknown cause. So the zero of these shifts is unsure by about that much, and those from the blank were mostly more negative than the measured ones. This layer's mean shift is negative from the blank and positive from the stack with no layer, so the calculation doesn't show which way it moves a threshold.", "threshold_shift_of_all_cells_V": {"mean": -0.155, "standard_error": 0.074, "cells": 128, "mean_from_the_stack_with_no_layer": 0.11}, "r2SCAN": {"vacuum_step_hafnia_less_silica_eV": -0.52, "slab_gap_eV": 4.198, "highest_filled_state_shares": {"Si": 0.01, "O": 0.94, "Hf": 0.04, "Mg": 0.0, "Zr": 0.01}, "lowest_empty_state_shares": {"Si": 0.0, "O": 0.39, "Hf": 0.49, "Mg": 0.0, "Zr": 0.12}, "threshold_shift_V": 0.124, "largest_force_left_eV_per_angstrom": 0.072, "dopants": {"Mg": {"effective_coordination_number": 4.6, "oxygen_bond_angstrom": 2.041, "share_of_its_oxygens_on_Si": 0.65, "share_of_its_oxygens_on_Hf": 0.62}, "Zr": {"effective_coordination_number": 5.24, "oxygen_bond_angstrom": 2.113, "share_of_its_oxygens_on_Si": 0.33, "share_of_its_oxygens_on_Hf": 0.67}}, "Si_O_Si_bridges": 39, "oxygens_on_one_Si": 18, "O_O_bonds": 0}, "structure_from_the_learned_potentials": {"cell_angstrom": [10.5, 10.5, 29.0], "elements": "Si O O Si Si Si Si O O Si Si O Si O O O O O O Si O O Si O O O O Si O Si O Si O O O O O O Si O O O Si O Si O Si Si O Si O Si Si O O Si O O O O O O O Si O Si O O O O O O O O O O Hf O O O O O O Hf Hf O Hf Hf Hf Hf O Hf O O Hf Hf Hf O O O O O O Hf Hf O O O O O O O Hf O O Hf O O O O O Hf O Hf O O O O O O O Hf O Hf O Hf Hf O O O Hf O Hf Hf O O Mg Zr Mg O Mg O Zr O Mg Mg Mg O O O O O", "tags": "111001111100101010001101100110101000101010111000011100101001101101110101111211211211111112111211211121221121112122111221211122121221121121112211111111111111111111", "positions_angstrom": [[9.384, 0.91, 18.041], [3.511, 2.693, 10.589], [3.802, 9.4, 12.342], [3.596, 3.694, 6.603], [5.059, 10.08, 8.423], [7.885, 6.137, 12.935], [3.358, 6.512, 11.297], [0.844, 0.169, 11.981], [2.048, 7.359, 11.731], [9.604, 2.305, 14.454], [6.963, 6.134, 8.191], [6.933, 4.547, 8.481], [9.889, 10.253, 11.287], [4.485, 0.013, 5.213], [6.526, 6.323, 11.994], [4.47, 0.942, 7.727], [0.715, 4.711, 11.56], [0.477, 1.61, 7.87], [4.698, 9.013, 7.276], [1.615, 8.083, 7.062], [4.66, 3.371, 13.082], [10.255, 6.003, 9.355], [4.222, 6.594, 6.556], [2.007, 3.884, 13.934], [9.024, 3.885, 10.121], [10.227, 4.294, 7.212], [6.672, 10.283, 8.59], [4.918, 9.963, 11.407], [5.222, 1.03, 11.866], [5.058, 1.201, 6.21], [7.499, 4.864, 13.869], [3.952, 9.093, 5.812], [10.048, 10.489, 9.704], [4.401, 7.62, 5.276], [2.312, 8.982, 5.853], [0.42, 6.954, 6.99], [4.005, 6.376, 12.791], [8.428, 6.353, 7.488], [3.045, 3.85, 9.521], [5.656, 6.439, 7.299], [9.579, 3.08, 15.875], [4.059, 3.789, 8.151], [1.551, 0.642, 13.341], [2.343, 10.251, 14.46], [7.574, 3.399, 9.487], [4.502, 2.638, 5.759], [7.608, 0.792, 7.691], [0.862, 3.185, 7.687], [8.03, 2.126, 8.562], [6.093, 7.402, 10.84], [9.577, 8.743, 11.768], [9.909, 5.096, 10.655], [9.959, 5.845, 7.729], [2.048, 3.235, 6.587], [8.584, 0.505, 11.891], [10.395, 0.1, 8.124], [6.958, 7.106, 9.516], [1.39, 3.783, 9.114], [3.802, 5.15, 5.955], [4.423, 9.928, 9.872], [2.759, 1.682, 12.928], [8.996, 0.065, 7.262], [0.164, 5.76, 13.851], [4.074, 2.276, 12.061], [0.916, 9.347, 7.863], [0.696, 4.378, 13.175], [6.69, 3.042, 10.747], [6.294, 8.957, 11.491], [6.688, 1.162, 6.375], [3.175, 5.222, 10.352], [2.917, 7.122, 7.471], [9.075, 6.017, 11.791], [2.802, 6.648, 15.051], [3.456, 10.393, 19.588], [9.001, 7.521, 19.989], [6.696, 0.285, 23.787], [5.158, 3.297, 17.852], [5.913, 9.941, 16.967], [8.626, 6.061, 22.147], [9.573, 2.408, 18.696], [6.647, 3.095, 16.298], [9.89, 4.021, 21.406], [1.76, 2.456, 16.482], [6.748, 1.09, 15.548], [0.755, 6.715, 15.542], [0.998, 8.214, 14.151], [2.286, 1.244, 18.073], [9.503, 7.264, 17.996], [0.181, 2.393, 20.509], [5.224, 5.862, 22.656], [1.472, 3.377, 19.036], [5.525, 2.31, 20.911], [7.213, 9.815, 14.624], [3.536, 9.453, 22.615], [2.644, 8.565, 18.678], [10.296, 5.949, 20.858], [7.562, 7.64, 21.441], [6.314, 1.928, 18.988], [4.474, 7.543, 17.692], [0.656, 8.472, 19.168], [6.608, 4.863, 23.631], [4.217, 4.178, 16.089], [0.328, 7.562, 21.911], [5.456, 9.904, 22.596], [6.426, 8.24, 15.634], [6.523, 8.52, 19.704], [7.37, 2.728, 21.697], [6.153, 6.157, 20.807], [3.975, 2.58, 19.577], [4.036, 5.022, 18.711], [1.948, 2.524, 21.532], [4.9, 1.273, 14.847], [2.7, 0.596, 21.359], [6.022, 7.932, 22.767], [10.195, 8.253, 16.43], [3.014, 8.131, 13.662], [1.57, 4.997, 16.507], [6.341, 0.317, 20.98], [4.582, 4.148, 21.634], [10.232, 5.506, 18.847], [3.47, 6.593, 23.159], [2.922, 4.181, 20.384], [6.557, 4.992, 17.994], [0.236, 3.915, 17.378], [8.505, 9.319, 22.058], [9.849, 0.853, 21.502], [8.015, 0.792, 17.179], [8.861, 2.448, 23.736], [4.08, 1.739, 17.114], [1.797, 5.687, 21.124], [4.416, 1.339, 22.183], [6.762, 10.403, 18.826], [7.47, 7.415, 17.42], [8.138, 0.977, 22.617], [4.625, 8.613, 14.93], [10.186, 9.372, 20.766], [8.262, 4.104, 22.832], [3.462, 7.639, 20.261], [1.152, 0.769, 19.731], [0.257, 1.093, 14.348], [2.42, 7.72, 21.914], [1.415, 9.651, 21.663], [5.864, 6.726, 18.864], [3.435, 5.975, 16.794], [7.959, 7.469, 13.855], [2.542, 9.951, 17.117], [0.215, 7.369, 12.473], [3.289, 2.723, 15.102], [0.806, 9.841, 15.817], [0.22, 0.526, 17.279], [7.321, 1.936, 12.162], [4.541, 7.3, 10.462], [7.454, 4.952, 16.077], [8.055, 1.852, 14.153], [5.33, 5.175, 13.57], [7.972, 9.261, 12.87], [4.072, 10.268, 15.904], [10.002, 3.268, 13.224], [1.909, 7.169, 17.416], [9.428, 5.65, 16.514], [5.935, 6.19, 15.453], [8.837, 10.308, 19.194]]}, "structure_after_r2SCAN": {"cell_angstrom": [10.5, 10.5, 29.0], "elements": "Si O O Si Si Si Si O O Si Si O Si O O O O O O Si O O Si O O O O Si O Si O Si O O O O O O Si O O O Si O Si O Si Si O Si O Si Si O O Si O O O O O O O Si O Si O O O O O O O O O O Hf O O O O O O Hf Hf O Hf Hf Hf Hf O Hf O O Hf Hf Hf O O O O O O Hf Hf O O O O O O O Hf O O Hf O O O O O Hf O Hf O O O O O O O Hf O Hf O Hf Hf O O O Hf O Hf Hf O O Mg Zr Mg O Mg O Zr O Mg Mg Mg O O O O O", "tags": "111001111100101010001101100110101000101010111000011100101001101101110101111211211211111112111211211121221121112122111221211122121221121121112211111111111111111111", "positions_angstrom": [[9.16, 0.784, 17.862], [3.464, 2.586, 10.508], [3.666, 9.35, 12.275], [3.596, 3.694, 6.603], [5.059, 10.08, 8.423], [7.754, 6.023, 12.82], [3.282, 6.484, 11.207], [0.723, 0.015, 11.906], [1.94, 7.29, 11.618], [9.409, 2.217, 14.291], [6.963, 6.134, 8.191], [6.933, 4.547, 8.481], [9.765, 10.147, 11.218], [4.485, 0.013, 5.213], [6.403, 6.226, 11.878], [4.47, 0.942, 7.727], [0.646, 4.664, 11.493], [0.477, 1.61, 7.87], [4.698, 9.013, 7.276], [1.615, 8.083, 7.062], [4.479, 3.298, 13.021], [10.24, 5.996, 9.346], [4.222, 6.594, 6.556], [1.799, 3.73, 13.846], [9.009, 3.826, 10.059], [10.227, 4.294, 7.212], [6.672, 10.283, 8.59], [4.82, 9.9, 11.385], [5.147, 0.966, 11.833], [5.058, 1.201, 6.21], [7.36, 4.732, 13.72], [3.952, 9.093, 5.812], [9.977, 10.467, 9.667], [4.401, 7.62, 5.276], [2.312, 8.982, 5.853], [0.42, 6.954, 6.99], [3.932, 6.377, 12.694], [8.428, 6.353, 7.488], [3.036, 3.796, 9.498], [5.656, 6.439, 7.299], [9.349, 3.018, 15.696], [4.059, 3.789, 8.151], [1.396, 0.56, 13.242], [2.171, 10.187, 14.375], [7.541, 3.383, 9.467], [4.502, 2.638, 5.759], [7.608, 0.792, 7.691], [0.862, 3.185, 7.687], [8.03, 2.126, 8.562], [5.986, 7.352, 10.771], [9.44, 8.629, 11.647], [9.849, 5.049, 10.596], [9.959, 5.845, 7.729], [2.048, 3.235, 6.587], [8.465, 0.395, 11.816], [10.395, 0.1, 8.124], [6.925, 7.126, 9.488], [1.39, 3.783, 9.114], [3.802, 5.15, 5.955], [4.373, 9.903, 9.839], [2.614, 1.571, 12.79], [8.996, 0.065, 7.262], [-0.024, 5.648, 13.739], [3.957, 2.179, 12.001], [0.916, 9.347, 7.863], [0.524, 4.269, 13.08], [6.636, 3.032, 10.71], [6.175, 8.88, 11.468], [6.688, 1.162, 6.375], [3.178, 5.133, 10.362], [2.917, 7.122, 7.471], [8.956, 5.941, 11.69], [2.582, 6.488, 14.853], [3.246, 10.255, 19.427], [8.761, 7.392, 19.818], [6.446, 0.153, 23.602], [4.95, 3.195, 17.684], [5.691, 9.833, 16.816], [8.376, 5.929, 21.961], [9.34, 2.279, 18.519], [6.42, 2.958, 16.128], [9.64, 3.889, 21.22], [1.542, 2.361, 16.339], [6.539, 0.96, 15.386], [0.539, 6.626, 15.41], [0.824, 8.14, 14.036], [2.07, 1.16, 17.911], [9.262, 7.165, 17.834], [-0.068, 2.266, 20.339], [4.973, 5.729, 22.471], [1.224, 3.271, 18.875], [5.266, 2.187, 20.733], [7.007, 9.688, 14.479], [3.286, 9.32, 22.429], [2.412, 8.456, 18.505], [10.044, 5.814, 20.686], [7.312, 7.507, 21.255], [6.07, 1.799, 18.811], [4.237, 7.428, 17.528], [0.42, 8.346, 18.986], [6.358, 4.73, 23.445], [4.015, 4.075, 15.938], [0.078, 7.43, 21.725], [5.206, 9.772, 22.411], [6.241, 8.106, 15.492], [6.281, 8.393, 19.536], [7.12, 2.596, 21.512], [5.906, 6.019, 20.618], [3.718, 2.447, 19.386], [3.806, 4.899, 18.536], [1.698, 2.392, 21.346], [4.697, 1.139, 14.686], [2.45, 0.464, 21.174], [5.771, 7.8, 22.581], [9.945, 8.158, 16.268], [2.852, 8.051, 13.564], [1.358, 4.902, 16.39], [6.091, 0.185, 20.794], [4.332, 4.016, 21.448], [9.995, 5.397, 18.676], [3.219, 6.46, 22.973], [2.673, 4.06, 20.203], [6.34, 4.879, 17.802], [0.011, 3.823, 17.227], [8.254, 9.186, 21.872], [9.598, 0.721, 21.316], [7.793, 0.672, 17.007], [8.61, 2.316, 23.551], [3.863, 1.636, 16.926], [1.546, 5.555, 20.939], [4.166, 1.206, 21.998], [6.536, 10.277, 18.662], [7.238, 7.342, 17.276], [7.888, 0.845, 22.432], [4.421, 8.483, 14.838], [9.937, 9.234, 20.596], [8.012, 3.972, 22.646], [3.217, 7.498, 20.08], [0.934, 0.659, 19.547], [0.078, 1.027, 14.202], [2.169, 7.588, 21.729], [1.164, 9.519, 21.477], [5.625, 6.605, 18.69], [3.215, 5.865, 16.608], [7.819, 7.346, 13.751], [2.324, 9.856, 16.973], [0.098, 7.277, 12.351], [3.117, 2.591, 14.979], [0.611, 9.716, 15.685], [-0.003, 0.426, 17.099], [7.208, 1.832, 12.057], [4.445, 7.269, 10.343], [7.284, 4.781, 15.898], [7.87, 1.733, 14.015], [5.182, 5.092, 13.455], [7.854, 9.147, 12.782], [3.877, 10.154, 15.783], [9.81, 3.175, 13.052], [1.686, 7.106, 17.192], [9.209, 5.553, 16.356], [5.774, 6.057, 15.286], [8.62, 10.173, 19.011]]}, "run_times": ["melt and quench of 2 cells with the learned potential PET-MAD, 64 runs (162 atoms): 2,016 to 4,498 s each on 4 vCPUs (AMD EPYC, Intel Xeon).", "r²SCAN relaxation, 128 runs (162 atoms): 100 to 1,011 s each on 16 vCPUs (AMD EPYC, Intel Xeon).", "HSE06 single point, 4 runs (162 atoms): 415 to 846 s each on 16 vCPUs (AMD EPYC, Intel Xeon)."]}